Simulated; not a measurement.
{"material": "Nb₃Au on diamond(110)", "family": "contacts to diamond", "design": {"semiconductor": "diamond", "face": "(110)", "contact": "Nb3Au", "termination": null}, "name": "Nb₃Au on diamond(110)", "semiconductor": "diamond", "semiconductor_face": "(110)", "contact": "Nb3Au", "contact_structure": "relaxed from COD 1510254", "contact_space_group": "Pm-3n", "spin": "none, so any magnetic order is left out", "terminating_element": null, "segregated_element": null, "method": "Periodic cells of alternating semiconductor and contact, each with two interfaces and its own orientation of the contact, which takes the strain. The learned potential PET-MAD chose each cell's endings and arrangement. Our DFT code then relaxed all but the semiconductor's middle in r²SCAN (PAW, 480 eV). A barrier joins r²SCAN's Fermi level to the bulk's HSE06 band edges through the electrostatic potential in that middle, with spin–orbit coupling in the valence edge. It and the interface energy are means of the cell's two interfaces. The interface energy is against the bulk semiconductor and the strained contact, whose strain energy is the learned potential's, at the chemical potentials given, which are in the middle of any range that is left free, and against the pure element for any added atoms. That with no reservoir has each cell at the potentials that favour it least, of those that the two crystals allow. A relaxation has settled once its forces are under 0.12 eV/Å and the next step promises under 0.03 eV, or once they are under 0.35 eV/Å and two steps have gained under 0.03 eV.", "check_against_measurements": {"summary": "This method failed its comparison with measurements on such contacts. Against published hole barriers of 38 contacts on bare or terminated diamond, it was 0.62 eV off (root mean square), and 0.31 eV too high on average. The difference between two contacts or terminations was 0.66 eV off, which ties with the 0.67 eV of predicting none. Compounds and interface energies are unchecked. That comparison came before terminated faces were made to keep their order, and a rerun of most of those cases was no better. The calculated gap is 5.30 eV, against a measured 5.47 (as quoted by Baumann and Nemanich, Journal of Applied Physics 83, 2072, 1998). So these values are this method's, and aren't known to be a real contact's.", "properties": {}}, "notes": ["with one cell, the barrier is that of the arrangement found, and another search could give a different one", "every interface is clean and at 0 K; the search lets the outer 3 to 4 Å of each crystal mix, which for a reactive metal can take up most or all of the contact, as that may be only 11 Å thick", "the search is short and can miss the lowest arrangement, and the barriers have no image lowering or band bending", "the k-mesh is shifted to leave out the zone's centre, so states at a band's very edge aren't sampled; a negative barrier means that the Fermi level lies in the band, and its size is rough", "VASP supplied the band edges' small steps from the k-mesh to the true extrema, and the spin–orbit shift"], "electron_barrier_eV": 4.44, "hole_barrier_eV": 0.85, "hse06_band_gap_eV": 5.3, "interface_energy_J_per_m2": 3.19, "interface_energy_with_no_reservoir_J_per_m2": 3.23, "values_are": "means over the cells", "cells_without_a_result": 0, "barrier_standard_error_eV": 0.14, "barrier_standard_error_is": "from the 0.14 eV by which such a contact's cells usually scatter", "chemical_potentials_against_the_elements_eV": {"C": 0.0, "Nb": -0.09, "Au": -0.26}, "cells": [{"contact_face": "(110)", "contact_strains_percent": [-3.5, -3.5], "area_angstrom2": 35.9, "formula": "C112Au6Nb20", "electron_barrier_eV": 4.44, "hole_barrier_eV": 0.85, "interface_energy_J_per_m2": 3.19, "k_mesh": [6, 4, 1], "largest_force_eV_per_angstrom": 0.349, "relaxation_settled": true, "thickest_mixed_layer_angstrom": 0.0, "contact_atoms": 26, "contact_atoms_over_3.6_angstrom_from_the_semiconductors": 14, "structure_from_the_learned_potential": {"lattice_angstrom": [[5.035, 0.0, 0.0], [0.0, 7.121, 0.0], [-1.273, -1.777, 30.579]], "species": ["Nb", "Nb", "Au", "Au", "Nb", "Nb", "Nb", "Nb", "C", "C", "C", "C", "C", "C", "C", "C", "C", "C", "C", "C", "C", "C", "C", "C", "C", "C", "C", "C", "C", "C", "C", "C", "C", "C", "C", "C", "C", "C", "C", "C", "C", "C", "C", "C", "C", "C", "C", "C", "C", "C", "C", "C", "C", "C", "C", "C", "C", "C", "C", "C", "C", "C", "C", "C", "C", "C", "C", "C", "C", "C", "C", "C", "C", "C", "C", "C", "C", "C", "C", "C", "C", "C", "C", "C", "C", "C", "C", "C", "C", "C", "C", "C", "C", "C", "C", "C", "C", "C", "C", "C", "C", "C", "C", "C", "C", "C", "C", "C", "C", "C", "C", "C", "C", "C", "C", "C", "C", "C", "C", "C", "Nb", "Nb", "Nb", "Nb", "Au", "Au", "Nb", "Nb", "Nb", "Nb", "Nb", "Nb", "Au", "Au", "Nb", "Nb", "Nb", "Nb"], "cartesian_positions_angstrom": [[3.774, 0.194, -11.19], [1.253, 2.088, -11.095], [1.254, 6.297, -10.223], [3.772, 3.046, -10.195], [3.77, 5.615, -8.896], [1.251, 3.777, -8.748], [2.508, 1.072, -8.592], [0.0, 1.072, -8.59], [5.013, 6.226, -6.956], [1.251, 5.372, -6.97], [2.522, 6.227, -6.957], [2.487, 2.657, -6.93], [0.018, 2.658, -6.929], [3.771, 1.818, -6.879], [3.768, 5.39, -6.829], [1.253, 1.79, -6.827], [2.51, 3.574, -5.692], [1.262, 4.462, -5.697], [5.04, 3.585, -5.698], [3.771, 4.44, -5.674], [2.514, 0.016, -5.662], [5.027, 0.02, -5.664], [3.769, 0.899, -5.646], [1.254, 0.873, -5.625], [1.251, 5.338, -4.414], [2.508, 6.225, -4.411], [2.508, 2.672, -4.406], [5.027, 6.226, -4.415], [3.767, 5.338, -4.396], [5.038, 2.678, -4.414], [3.774, 1.791, -4.396], [1.254, 1.779, -4.391], [0.0, 0.0, -3.147], [3.777, 4.451, -3.147], [0.0, 3.561, -3.147], [3.777, 0.89, -3.147], [2.518, 0.0, -3.147], [1.259, 4.451, -3.147], [2.518, 3.561, -3.147], [1.259, 0.89, -3.147], [1.259, 1.78, -1.888], [0.0, 6.231, -1.888], [1.259, 5.341, -1.888], [0.0, 2.67, -1.888], [3.777, 1.78, -1.888], [2.518, 6.231, -1.888], [3.777, 5.341, -1.888], [2.518, 2.67, -1.888], [2.518, 3.561, -0.629], [1.259, 0.89, -0.629], [2.518, 0.0, -0.629], [1.259, 4.451, -0.629], [0.0, 3.561, -0.629], [3.777, 0.89, -0.629], [0.0, 0.0, -0.629], [3.777, 4.451, -0.629], [3.777, 5.341, 0.629], [2.518, 2.67, 0.629], [3.777, 1.78, 0.629], [2.518, 6.231, 0.629], [1.259, 5.341, 0.629], [0.0, 2.67, 0.629], [1.259, 1.78, 0.629], [0.0, 6.231, 0.629], [0.0, 0.0, 1.888], [3.777, 4.451, 1.888], [0.0, 3.561, 1.888], [3.777, 0.89, 1.888], [2.518, 0.0, 1.888], [1.259, 4.451, 1.888], [2.518, 3.561, 1.888], [1.259, 0.89, 1.888], [1.259, 1.78, 3.147], [0.0, 6.231, 3.147], [1.259, 5.341, 3.147], [0.0, 2.67, 3.147], [3.777, 1.78, 3.147], [2.518, 6.231, 3.147], [3.777, 5.341, 3.147], [2.518, 2.67, 3.147], [2.515, 3.562, 4.397], [3.775, 0.882, 4.402], [5.039, 3.56, 4.403], [3.777, 4.446, 4.403], [1.258, 4.455, 4.407], [2.516, -0.009, 4.415], [0.004, 7.118, 4.406], [1.262, 0.89, 4.406], [2.52, 2.665, 5.645], [3.78, 1.776, 5.66], [5.034, 2.672, 5.659], [1.256, 1.78, 5.667], [1.256, 5.348, 5.668], [3.775, 5.336, 5.664], [5.029, 6.232, 5.668], [2.521, 6.227, 5.68], [2.515, 3.556, 6.894], [-0.0, 3.568, 6.913], [3.771, 4.452, 6.927], [0.007, 7.12, 6.921], [3.781, 0.883, 6.927], [1.261, 0.892, 6.937], [1.262, 4.455, 6.926], [2.517, 0.003, 6.941], [2.519, 2.656, 8.135], [5.029, 2.679, 8.162], [1.255, 1.807, 8.184], [3.776, 1.796, 8.178], [5.037, 6.218, 8.192], [3.774, 5.355, 8.212], [2.52, 6.236, 8.215], [1.264, 5.356, 8.213], [2.514, 3.561, 9.34], [-0.001, 0.052, 9.343], [-0.002, 3.6, 9.393], [3.744, 4.433, 9.442], [1.285, 4.435, 9.443], [3.788, 0.888, 9.471], [1.244, 0.889, 9.473], [2.517, 0.034, 9.481], [1.262, 2.854, 11.108], [3.771, 2.858, 11.11], [2.51, 5.562, 11.262], [5.025, 0.28, 11.416], [5.027, 4.83, 12.71], [2.511, 0.956, 12.742], [2.509, 3.878, 13.613], [-0.004, 1.973, 13.713], [3.769, 6.456, 14.635], [1.247, 6.458, 14.635], [2.504, 2.001, 15.508], [5.022, 3.83, 15.532], [5.021, 1.122, 16.56], [2.504, 4.679, 16.539], [2.502, 0.272, 17.559], [5.022, 5.557, 17.586], [3.758, 2.897, 18.466], [1.244, 2.898, 18.471]]}, "structure_relaxed_in_r2scan": {"lattice_angstrom": [[5.035, 0.0, 0.0], [0.0, 7.121, 0.0], [-1.264, -1.78, 30.549]], "species": ["Nb", "Nb", "Au", "Au", "Nb", "Nb", "Nb", "Nb", "C", "C", "C", "C", "C", "C", "C", "C", "C", "C", "C", "C", "C", "C", "C", "C", "C", "C", "C", "C", "C", "C", "C", "C", "C", "C", "C", "C", "C", "C", "C", "C", "C", "C", "C", "C", "C", "C", "C", "C", "C", "C", "C", "C", "C", "C", "C", "C", "C", "C", "C", "C", "C", "C", "C", "C", "C", "C", "C", "C", "C", "C", "C", "C", "C", "C", "C", "C", "C", "C", "C", "C", "C", "C", "C", "C", "C", "C", "C", "C", "C", "C", "C", "C", "C", "C", "C", "C", "C", "C", "C", "C", "C", "C", "C", "C", "C", "C", "C", "C", "C", "C", "C", "C", "C", "C", "C", "C", "C", "C", "C", "C", "Nb", "Nb", "Nb", "Nb", "Au", "Au", "Nb", "Nb", "Nb", "Nb", "Nb", "Nb", "Au", "Au", "Nb", "Nb", "Nb", "Nb"], "cartesian_positions_angstrom": [[3.777, 0.135, -11.187], [1.259, 2.073, -11.108], [1.259, 6.313, -10.277], [3.777, 2.99, -10.194], [3.776, 5.59, -8.913], [1.259, 3.799, -8.841], [2.518, 1.044, -8.551], [0.0, 1.043, -8.551], [5.037, 6.221, -6.953], [1.26, 5.359, -6.952], [2.517, 6.223, -6.954], [2.486, 2.649, -6.928], [0.033, 2.649, -6.928], [3.777, 1.821, -6.859], [3.776, 5.404, -6.836], [1.259, 1.775, -6.806], [2.51, 3.58, -5.69], [1.257, 4.465, -5.694], [5.041, 3.579, -5.689], [3.776, 4.441, -5.691], [2.52, 0.007, -5.662], [5.033, 0.011, -5.664], [3.775, 0.895, -5.653], [1.26, 0.865, -5.629], [1.258, 5.338, -4.41], [2.517, 6.22, -4.409], [2.517, 2.669, -4.41], [5.035, 6.222, -4.412], [3.776, 5.34, -4.4], [5.033, 2.666, -4.41], [3.773, 1.781, -4.395], [1.259, 1.778, -4.393], [0.0, 0.0, -3.147], [3.777, 4.451, -3.147], [0.0, 3.561, -3.147], [3.777, 0.89, -3.147], [2.518, 0.0, -3.147], [1.259, 4.451, -3.147], [2.518, 3.561, -3.147], [1.259, 0.89, -3.147], [1.259, 1.78, -1.888], [0.0, 6.231, -1.888], [1.259, 5.341, -1.888], [0.0, 2.67, -1.888], [3.777, 1.78, -1.888], [2.518, 6.231, -1.888], [3.777, 5.341, -1.888], [2.518, 2.67, -1.888], [2.518, 3.561, -0.629], [1.259, 0.89, -0.629], [2.518, 0.0, -0.629], [1.259, 4.451, -0.629], [0.0, 3.561, -0.629], [3.777, 0.89, -0.629], [0.0, 0.0, -0.629], [3.777, 4.451, -0.629], [3.777, 5.341, 0.629], [2.518, 2.67, 0.629], [3.777, 1.78, 0.629], [2.518, 6.231, 0.629], [1.259, 5.341, 0.629], [0.0, 2.67, 0.629], [1.259, 1.78, 0.629], [0.0, 6.231, 0.629], [0.0, 0.0, 1.888], [3.777, 4.451, 1.888], [0.0, 3.561, 1.888], [3.777, 0.89, 1.888], [2.518, 0.0, 1.888], [1.259, 4.451, 1.888], [2.518, 3.561, 1.888], [1.259, 0.89, 1.888], [1.259, 1.78, 3.147], [0.0, 6.231, 3.147], [1.259, 5.341, 3.147], [0.0, 2.67, 3.147], [3.777, 1.78, 3.147], [2.518, 6.231, 3.147], [3.777, 5.341, 3.147], [2.518, 2.67, 3.147], [2.521, 3.552, 4.406], [3.775, 0.885, 4.403], [5.034, 3.554, 4.409], [3.777, 4.448, 4.406], [1.261, 4.442, 4.401], [2.517, -0.007, 4.412], [-0.001, 7.116, 4.412], [1.259, 0.884, 4.404], [2.518, 2.662, 5.66], [3.78, 1.772, 5.664], [5.036, 2.665, 5.665], [1.256, 1.77, 5.666], [1.258, 5.334, 5.663], [3.775, 5.342, 5.668], [5.037, 6.222, 5.671], [2.513, 6.224, 5.672], [2.516, 3.561, 6.903], [-0.002, 3.568, 6.912], [3.773, 4.453, 6.93], [-0.002, 7.114, 6.923], [3.782, 0.886, 6.938], [1.257, 0.877, 6.936], [1.259, 4.452, 6.93], [2.523, 0.0, 6.931], [2.514, 2.65, 8.14], [5.035, 2.672, 8.165], [1.258, 1.788, 8.187], [3.773, 1.793, 8.19], [5.037, 6.219, 8.215], [3.773, 5.361, 8.211], [2.519, 6.241, 8.212], [1.266, 5.359, 8.212], [2.518, 3.552, 9.324], [0.0, 0.064, 9.357], [-0.0, 3.597, 9.374], [3.744, 4.427, 9.446], [1.292, 4.426, 9.446], [3.774, 0.881, 9.476], [1.262, 0.88, 9.477], [2.518, 0.015, 9.468], [1.258, 2.823, 11.069], [3.777, 2.825, 11.07], [2.516, 5.579, 11.36], [5.034, 0.249, 11.433], [5.035, 4.771, 12.713], [2.517, 0.973, 12.796], [2.517, 3.854, 13.626], [-0.001, 1.916, 13.706], [3.774, 6.403, 14.625], [1.257, 6.405, 14.626], [2.514, 1.96, 15.594], [5.032, 3.752, 15.551], [5.031, 1.069, 16.532], [2.514, 4.63, 16.536], [2.514, 0.192, 17.518], [5.032, 5.52, 17.472], [3.773, 2.843, 18.443], [1.254, 2.844, 18.443]]}}], "run_times": ["structure search with the learned potential PET-MAD, 3 runs (138 to 235 atoms): 826 to 1,456 s each on 16 vCPUs (AMD EPYC).", "r²SCAN relaxation in our DFT code (138 atoms): 231 s on 16 vCPUs (AMD EPYC).", "r²SCAN single point in our DFT code (138 atoms): 232 s on 16 vCPUs (AMD EPYC)."]}